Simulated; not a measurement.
{"formula": "Sc2CuAgSn2", "space_group": "P3m1", "property": "plasma frequency and Fermi velocity", "method": {"name": "r²SCAN", "program": "The DFT code and BoltzTraP2 26.3.1", "known_error": "In our tests on 28 metals, its plasma frequencies missed the measured ones by 13% in the median and were mostly too high, most of all in the magnets Fe and FeSn, at 1.7 and 2.6 times the measured."}, "notes": ["BoltzTraP2 interpolated the bands from 238 irreducible k-points. The sums over the Fermi surface are at 300 K, without spin–orbit coupling. The plasma frequency is Drude's, unscreened. All electrons are taken to have one mean free path λ, which isn't calculated. Correlations that make electrons heavier are left out."], "values": {"plasma_frequency_eV": 1.87, "rms_fermi_velocity_1e5_m_per_s": 4.17, "resistivity_times_mean_free_path_1e-16_ohm_m2": 63.9, "lowest_plasma_frequency_eV": 1.31, "highest_plasma_frequency_eV": 2.1, "resistivity_times_mean_free_path_along_best_axis_1e-16_ohm_m2": 52.4, "resistivity_times_mean_free_path_along_worst_axis_1e-16_ohm_m2": 113}, "structure": {"cell": {"a": 4.484, "c": 7.001}, "sites": [["Sc", "1a", 0, 0, 0], ["Sc", "1a", 0, 0, 0.4909], ["Cu", "1b", "1/3", "2/3", 0.1656], ["Ag", "1c", "2/3", "1/3", 0.666], ["Sn", "1b", "1/3", "2/3", 0.7808], ["Sn", "1c", "2/3", "1/3", 0.2597]], "relaxed_in": "r²SCAN", "starting_structure": "a calculated one from the Open Quantum Materials Database"}, "ground_state": {"method": "r²SCAN", "program": "dft", "energy_above_hull_meV_per_atom": 23, "magnetic_order": "none"}, "notes_on_the_results": {"notes": ["The plasma frequency is 2.10 eV in the ab plane and 1.31 along c, with a root mean square of 1.87. On their own k-mesh, these sums have 0.16 states per eV and atom at the Fermi level.", "The resistivity times λ is 52.4 × 10⁻¹⁶ Ω m² in the ab plane and 113 along c, with a harmonic mean of 63.9."]}, "run_times": {"this_property": ["r²SCAN single point with band energies, 2 runs (6 atoms, 450 k-points): 18 s (bands at 82 k-points) and 34 s (bands at 238 k-points) on 4 vCPUs (AMD EPYC).", "r²SCAN single point with band energies (6 atoms, 450 k-points, bands at 320 k-points): 14 s on 16 vCPUs (AMD EPYC).", "BoltzTraP2, band interpolation and Boltzmann transport, 2 runs (6 atoms, 4 bands): 3 s (82 irreducible k-points) and 3 s (238 irreducible k-points) on 4 vCPUs (Intel Xeon).", "Together these used 7.6 vCPU-minutes."]}}